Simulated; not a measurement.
{"formula": "RbV3F9", "space_group": "P6/mmm", "property": "relaxed structure and formation energy", "method": {"name": "r²SCAN+U (U = 1 eV on V)", "program": "dft", "known_error": "On oxides and halides with a U in our tests, it missed measured formation enthalpies by 0.03 eV per atom and volumes by 1% on average. Its competing phases and elements may have used any of our builds. Put on one zero, their energies agreed within 0.13 meV per atom in nine of ten, but about one magnetic run in fifty ended in another state."}, "notes": ["A learned potential took the relaxation's first steps, and DFT finished it. No distortion of lower symmetry was looked for, except any that an order of spins or orbitals brings, so the crystal may be unstable against one.", "The hull is built from a list of measured and predicted phases of these elements, in the same method. Most of those were relaxed by a learned potential and then loosely by DFT, which in a few left the potential's cell as it was.", "The energies of the metals with a U, and of O₂, F₂ and Cl₂, each have a shift that is fitted to measured formation enthalpies.", "In our tests on fluorides of Cr and Co, the method favoured the metal's higher valence by about 0.2 eV per metal atom, which bears on the energy above the hull.", "The states at the Fermi level are averaged over about 0.1 eV.", "A label such as F1 counts that element's sites, in the structure's order.", "The formation energy is relative to bcc Rb, V's fitted energy and F₂'s fitted energy.", "Our list of phases has no other structure of this formula, so none was compared.", "r²SCAN+U can choose the wrong magnetic order, or give one to a crystal that really has none."], "caution": "Some of these results are doubtful; see the notes after them.", "values": {"formation_energy_eV_per_atom": -3.177, "energy_above_hull_meV_per_atom": 0, "band_gap_eV": 0.0, "states_at_fermi_level_per_eV_per_atom": 0.28, "unenhanced_sommerfeld_coefficient_mJ_per_K2_per_mol_of_atoms": 0.66, "density_g_per_cm3": 3.57, "volume_Å3_per_atom": 14.66, "magnetic_order": "ferromagnetic", "kind_of_order_is_decided_in_this_method": true, "net_moment_μB_per_formula_unit": 7.0, "dimensions_of_bonding": 3, "is_polar": false, "nearest_neighbours_Å": {"V–F": 1.95, "Rb–F": 3.27}, "neighbours": {"Rb": "12 F at 3.27 Å [6 more F at 3.75 Å]", "V": "6 F (2 at 1.95 and 4 at 1.98 Å) [VF₆ octahedron, angles 83 to 97°]", "F1": "2 V at 1.95 Å (180° apart)", "F2": "2 V at 1.98 Å (143° apart) and 2 Rb at 3.27 Å"}, "shortest_distances_of_other_pairs_Å": {"V–V": 3.75, "Rb–Rb": 3.91}, "lowest_mixture_of_other_formulas": [{"formula": "RbV2F6", "space_group": "Pnma", "share_of_atoms": 0.692, "formation_energy_eV_per_atom": -3.162, "structure_is_by_analogy": true}, {"formula": "VF3", "space_group": "R-3c", "share_of_atoms": 0.308, "formation_energy_eV_per_atom": -3.192}], "energy_above_that_mixture_meV_per_atom": -6}, "structure": {"cell": {"a": 7.504, "c": 3.909}, "sites": [["Rb", "1a", 0, 0, 0], ["V", "3g", 0.5, 0, 0.5], ["F", "3f", 0.5, 0, 0], ["F", "6m", 0.2013, 0.4026, 0.5]], "relaxed_in": "r²SCAN+U (U = 1 eV on V)", "before_relaxation": {"source": "a calculated one from the Alexandria database", "space_group": "P6/mmm", "cell": {"a": 7.657, "c": 3.982}, "sites": [["Rb", "1a", 0, 0, 0], ["V", "3g", 0.5, 0, 0.5], ["F", "3f", 0.5, 0, 0], ["F", "6m", 0.2016, 0.4032, 0.5]]}}, "notes_on_the_results": {"notes": ["Through its 6 F, V shares corners with 6 V (V–F–V 143 to 180°). That count leaves out Rb.", "The relaxed crystal is itself among the listed phases, one from Alexandria.", "Occupations of the d shells' natural orbitals, out of 1 for each spin, with U = 1 eV on V: V, majority 0.99, 0.98, 0.43, 0.17, 0.16 and minority 0.14 × 2, 0.07, 0.05 × 2.", "The electrons with a U may settle in several states, and this is the lowest that a search found in this cell.", "The crystal comes out as a metal with its U, which suits insulators: a U favours moments, and an order of charges or orbitals that would open a gap can be missed."]}, "run_times": {"relaxation_and_ground_state": ["The learned potential PET-OMat, first guess at the structure, which DFT may not use (13 atoms): 8 s on 4 vCPUs (Intel Xeon).", "r²SCAN+U single point, 10 runs (13 atoms): from 9 s (45 k-points, spin-polarised, light settings) to 31 s (360 k-points, spin-polarised, light settings) on 4 vCPUs (Intel Xeon), summing to 3.2 min.", "r²SCAN+U single point, 6 runs (spin-polarised, light settings): from 9 s (13 atoms, 225 k-points) to 55 s (26 atoms, 180 k-points) on 16 vCPUs (Intel Xeon), summing to 2.9 min.", "r²SCAN+U search for the lowest filling of the orbitals, 2 runs (13 atoms, 16 k-points, spin-polarised, light settings): 10 s to 3.6 min each on 4 vCPUs (Intel Xeon).", "r²SCAN+U relaxation, 8 runs (spin-polarised): from 18 s (13 atoms, 637 k-points, 2 steps) to 78 s (52 atoms, 196 k-points, 2 steps) on 16 vCPUs (Intel Xeon), summing to 5.4 min.", "r²SCAN+U single point with band energies, 2 runs (13 atoms, 784 k-points, spin-polarised): 15 s (bands at 12 k-points) and 28 s (bands at 128 k-points) on 16 vCPUs (Intel Xeon).", "Together these used 2.9 vCPU-hours."]}}